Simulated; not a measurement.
{"formula": "SrCd(SeO3)2", "space_group": "P2_1/c", "property": "elastic stiffness", "method": {"name": "r²SCAN, from the stresses under strains of about 1% with the atoms relaxed, at 0 K", "program": "dft", "known_error": "In our tests of r²SCAN on semiconductors and insulators without moments, the bulk modulus was typically 6% from the measured one (167 crystals), and the shear modulus 4%, mostly too high (57)."}, "notes": ["The constants are the independent ones, in Voigt's notation, with x along a and y in the plane of a and b.", "The first three moduli are a polycrystal's, as Hill's means of Reuss's and Voigt's bounds, and they give the sound speeds and the Debye temperature. The hydrostatic bulk modulus is a single crystal's, in the limit of zero pressure. The minimum conductivity is Cahill's estimate of what vibrations alone would carry in the same solid fully disordered, at high temperature, and isn't the crystal's.", "An elastically stable crystal can still have unstable vibrations.", "The remaining notes are on the crystal's structure and ground state.", "The gap in r²SCAN is typically 20 to 30% too narrow, by our tests."], "structure": {"cell": {"a": 4.513, "b": 15.142, "c": 10.441, "beta": 112.95}, "sites": [["Sr", "4e", 0.2095, 0.1167, 0.4686], ["Cd", "4e", 0.0303, 0.1484, 0.8001], ["Se", "4e", 0.1352, 0.7024, 0.4205], ["Se", "4e", 0.4479, 0.0064, 0.2235], ["O", "4e", 0.0672, 0.001, 0.218], ["O", "4e", 0.0807, 0.2041, 0.254], ["O", "4e", 0.157, 0.202, 0.0138], ["O", "4e", 0.2246, 0.6869, 0.9378], ["O", "4e", 0.3444, 0.534, 0.107], ["O", "4e", 0.4833, 0.1067, 0.7684]], "relaxed_in": "r²SCAN", "starting_structure": "a measured one from the Crystallography Open Database"}, "values": {"bulk_modulus_GPa": 34.1, "shear_modulus_GPa": 16.7, "young_modulus_GPa": 43.2, "poisson_ratio": 0.29, "elastically_stable": true, "elastic_constants_GPa": {"C11": 72.3, "C12": 18.1, "C13": 17.0, "C22": 59.3, "C23": 27.0, "C33": 57.8, "C44": 18.7, "C55": 12.3, "C66": 18.3, "C15": -2.5, "C25": 1.3, "C35": -9.7, "C46": 4.5}, "density_g_per_cm3": 4.59, "hydrostatic_bulk_modulus_GPa": 33.4, "bulk_modulus_bounds_GPa": [33.4, 34.8], "shear_modulus_bounds_GPa": [15.1, 18.3], "universal_anisotropy_index": 1.1, "bulk_over_shear_modulus": 2.04, "young_moduli_along_x_y_z_GPa": [65.0, 42.0, 36.3], "linear_compressibilities_along_x_y_z_per_TPa": [9.22, 8.03, 12.7], "longitudinal_sound_speed_km_per_s": 3.51, "transverse_sound_speed_km_per_s": 1.91, "mean_sound_speed_km_per_s": 2.13, "debye_temperature_K": 250, "minimum_lattice_thermal_conductivity_W_per_m_K": 0.63}, "ground_state": {"method": "r²SCAN", "program": "dft", "energy_above_hull_meV_per_atom": 0, "magnetic_order": "none"}, "run_times": {"this_property": ["r²SCAN relaxation in a fixed cell for the elastic constants, 9 runs (40 atoms, 30 k-points): from 32 s (5 steps) to 1.9 min (7 steps) on 16 vCPUs, summing to 12 min."]}}